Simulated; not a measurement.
{"material": "amorphous Zn₃₅In₃₃Ga₃₂ oxide", "nominal_atomic_percent": {"Ga": 13.76, "In": 14.19, "O": 56.99, "Zn": 15.05}, "how_its_cells_were_made": "The learned potential PET-MAD-S 1.6 cooled 6 melts of about 100 atoms (starting temperature 2900 to 3600 K) at 64 to 220 K/ps, with its pressure corrected to DFT's, to 45% of their starting temperature, and then to 300 K in a few ps. VASP, in r²SCAN+rVV10 without spin, then relaxed each glass's atoms and volume at 0 K. Springs kept the hot anions from pairing. So fast a quench leaves more disorder than a real glass has, and the composition may really crystallise or unmix.", "cell": "Number 2 of 6. One cell's values scatter about the glass's.", "atoms_in_the_cell": {"Ga": 14, "In": 14, "O": 57, "Zn": 15}, "structure": {"method": "A learned potential's quench, last relaxed in r²SCAN+rVV10 by our DFT code.", "cubic_cell_side_angstrom": 10.864, "positions_angstrom": {"Ga": [[3.82, 7.69, 7.85], [4.59, 0.09, 5.53], [0.4, 5.51, 10.8], [1.33, 0.08, 5.83], [1.39, 8.19, 9.58], [3.83, 9.93, 10.48], [5.38, 4.79, 0.19], [6.01, 5.31, 8.0], [0.91, 6.83, 6.69], [5.83, 2.49, 3.15], [8.84, 2.5, 2.03], [1.88, 8.56, 1.82], [7.27, 2.51, 9.86], [10.28, 3.18, 9.06]], "In": [[9.95, 9.4, 7.39], [3.94, 2.32, 0.78], [1.61, 1.31, 8.69], [5.88, 7.71, 10.69], [0.14, 5.32, 2.98], [6.41, 8.04, 5.8], [2.73, 2.47, 3.77], [4.81, 1.83, 8.56], [8.74, 6.1, 5.56], [7.75, 0.01, 4.75], [2.59, 4.76, 8.73], [3.31, 8.28, 4.57], [8.9, 8.2, 10.58], [5.6, 5.53, 3.17]], "O": [[4.18, 6.34, 4.43], [3.46, 0.8, 10.0], [1.52, 4.21, 4.13], [6.62, 4.44, 1.57], [10.03, 7.31, 6.79], [7.78, 9.48, 6.46], [4.32, 8.52, 9.38], [5.46, 1.13, 1.82], [0.44, 9.3, 2.55], [9.77, 6.84, 3.79], [4.21, 5.9, 7.93], [8.5, 3.22, 8.73], [0.79, 4.28, 1.23], [4.5, 8.46, 6.36], [2.4, 1.58, 1.91], [9.14, 4.24, 2.6], [3.48, 8.95, 2.64], [5.86, 3.5, 7.66], [1.49, 7.36, 5.01], [4.3, 3.56, 2.65], [1.59, 6.74, 2.08], [0.47, 4.61, 9.2], [7.63, 1.79, 3.27], [6.44, 3.92, 4.37], [10.32, 1.51, 2.34], [7.05, 6.29, 6.85], [8.32, 1.95, 0.37], [2.96, 2.77, 8.19], [1.26, 10.5, 7.65], [3.47, 4.32, 10.76], [1.66, 5.13, 6.75], [9.66, 4.27, 5.49], [0.18, 1.81, 10.19], [7.77, 1.76, 5.86], [1.88, 6.49, 10.19], [7.05, 6.89, 4.18], [9.69, 6.29, 0.27], [8.69, 9.63, 3.47], [2.92, 10.31, 5.11], [10.63, 10.02, 5.49], [5.76, 9.99, 4.39], [1.54, 1.82, 5.33], [4.71, 1.8, 4.69], [5.57, 3.02, 10.34], [10.53, 8.69, 9.37], [7.53, 7.4, 1.21], [2.14, 9.24, 0.06], [8.73, 10.14, 0.6], [7.27, 8.61, 9.36], [10.84, 2.36, 7.5], [9.04, 0.14, 8.39], [1.97, 7.84, 7.85], [5.34, 9.65, 0.67], [6.32, 5.75, 9.77], [5.29, 0.37, 7.17], [4.78, 6.36, 1.19], [6.54, 0.81, 9.5]], "Zn": [[0.58, 3.49, 5.94], [8.17, 7.9, 2.94], [8.34, 3.31, 4.53], [9.53, 0.51, 10.23], [8.23, 5.49, 1.29], [10.73, 8.53, 4.23], [8.97, 1.75, 7.28], [6.0, 2.82, 5.93], [2.65, 5.46, 5.01], [6.86, 0.12, 0.53], [2.9, 5.81, 1.08], [0.77, 2.32, 1.2], [9.89, 10.52, 2.21], [4.93, 10.22, 2.55], [7.05, 10.23, 8.23]]}}, "density": {"method": "The volume that VASP's r²SCAN+rVV10 gave after the learned potential's quench.", "known_error": "It was 4% from the measured density (root mean square) in 45 oxide glasses and dense films.", "g_per_cm3": 5.8}, "thermal_conductivity": {"method": "Calculated by the harmonic theory of Allen and Feldman, in r²SCAN+rVV10 without spin, by our plane-wave PAW DFT code. That relaxed the cell's atoms again at its volume, to 0.003 eV/Å, and found its force constants by perturbation theory, at 500 eV and Γ. They were interpolated to 4×4×4 wavevectors, with the long-ranged forces of the Born charges. A mode's diffusivity sums its couplings to the others by the heat flux, and we gave that sum's delta function a Gaussian's standard deviation of 0.98 meV, which is four spacings of the lower half of the modes. The modes have Bose–Einstein statistics, and the structure is frozen at every temperature. Anharmonicity, the long free paths of sound waves, any electrons' heat and a film's interfaces are left out.", "known_error": "It usually reads low, and it failed its check on films. For about 55 bulk oxide glasses at room temperature, it gave a median 0.8 of the measured value, and 0.65 to 1.1 for eight in ten. About a quarter of those were measured as diffusivities, which we multiplied by our own heat capacities. For 19 oxide and nitride films the median was 0.8 too, but that range was 0.5 to 1.6, and it predicted the changes between one laboratory's films no better than assuming none. In–Zn and In–Ga–Zn oxides read 0.45 to 0.75, and no oxide of Hf or Zr could be checked. Other temperatures are nearly unchecked, and the cold values can be much lower still, as Si₃N₄'s was at 100 K.", "at_300_k_w_per_m_k": 0.721, "along_x_y_and_z_at_300_k_w_per_m_k": [0.73, 0.734, 0.698], "by_temperature_w_per_m_k": {"100 K": 0.446, "150 K": 0.562, "200 K": 0.636, "250 K": 0.686, "300 K": 0.721, "400 K": 0.762, "500 K": 0.785, "600 K": 0.798}}, "dielectric_response": {"method": "Perturbation theory in r²SCAN+rVV10 by our DFT code, on a shifted 2×2×2 mesh, with the ions' part from the harmonic modes at Γ. One soft mode can dominate that part in a cell.", "known_error": "These weren't themselves checked against measurements. In 356 oxide cells both constants were a median 2% above those of a method in VASP, whose static constant erred by about 25% against measured oxides. That one was 1.6 to 1.8 times too high for five of nine films with much La or Zr, and only 0.4 to 0.6 of the four highest measured constants, those of Nb₂O₅, SrTa₂O₆, LaLuO₃ and a bismuth borate.", "electronic_dielectric_constant": 4.03, "static_dielectric_constant": 12.5, "mean_born_charges_e": {"Ga": 2.82, "In": 3.2, "O": -2.03, "Zn": 2.11}}, "notes_on_the_results": {"remarks": ["1 of the 6 melts showed Bragg peaks at first, and ended amorphous only when cooled again, faster."]}, "run_times": ["r²SCAN+rVV10 relaxation, perturbation theory with a field and Allen–Feldman sums in our DFT code (100 atoms): 652 s on 16 vCPUs (AMD EPYC)."]}